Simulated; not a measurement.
{"series": "Capture at the levels of Ga_Mg in rock-salt MgO", "what_changes": "the charge", "about": "These values are gathered from the members' own records, and the series may have further members that aren't given here. A pair of members is compared in the methods that have both. The methods disagree on it if two put it in opposite orders, each by more than any stated margin, and it's otherwise too close to tell if one is within that margin. Signs are counted likewise. A percentage is null where the mean size is within the margin. Agreement between methods doesn't show that they're right.", "quantities": [{"quantity": "the level above the valence band, in eV", "methods_and_checks": ["DFT, in supercells of 120 to 224 sites, with the screened hybrid HSE06, r²SCAN with 1/ε∞ of exact exchange (DD-r²SCAN), the middle-range hybrid HISS and plain r²SCAN. Each has its own band edges and its own curves, along the line between the two charges' minima. A small v is a vacancy. HSE06's levels passed their lab check, missing 55 measured ones, mostly in Si, Ge and GaN, by 0.13 eV on average (10% of the gap), while HISS's and r²SCAN's failed it. HSE06's differences within a host missed by 0.14 eV, nearly their own mean size, its only three in oxides were about 0.4 eV too shallow, and no gate oxide or silicon nitride was checked."], "members": [{"member": "(+1/0)", "note": "0 is never the stable charge.", "HSE06": 5.92, "DD-r²SCAN": 7.31, "HISS": 6.82, "r²SCAN": 5.1}, {"member": "(0/-1)", "note": "0 is never the stable charge.", "HSE06": 5.45, "DD-r²SCAN": 6.76, "HISS": 6.19, "r²SCAN": 4.72}], "agreement": {"margin": 0.03, "all methods": {"on_each_member's_sign": {"agree": 2, "disagree": 0}, "on_each_pair's_order": {"disagree": 0}}, "DD-r²SCAN against HSE06": {"on_each_member's_sign": {"agree": 2, "disagree": 0}, "on_each_pair's_order": {"disagree": 0}, "mean_difference": 1.35, "mean_absolute_difference_as_percent_of_the_mean_size": 23.7, "mean_absolute_difference_in_changes_between_members_as_percent_of_their_mean_size": 17.0}, "HISS against HSE06": {"on_each_member's_sign": {"agree": 2, "disagree": 0}, "on_each_pair's_order": {"disagree": 0}, "mean_difference": 0.82, "mean_absolute_difference_as_percent_of_the_mean_size": 14.4, "mean_absolute_difference_in_changes_between_members_as_percent_of_their_mean_size": 34.0}, "r²SCAN against HSE06": {"on_each_member's_sign": {"agree": 2, "disagree": 0}, "on_each_pair's_order": {"disagree": 0}, "mean_difference": -0.775, "mean_absolute_difference_as_percent_of_the_mean_size": 13.6, "mean_absolute_difference_in_changes_between_members_as_percent_of_their_mean_size": 19.1}}}, {"quantity": "the mean of the two charges' relaxation energies, in eV", "methods_and_checks": ["DFT, in supercells of 120 to 224 sites, with the screened hybrid HSE06, r²SCAN with 1/ε∞ of exact exchange (DD-r²SCAN), the middle-range hybrid HISS and plain r²SCAN. Each has its own band edges and its own curves, along the line between the two charges' minima. A small v is a vacancy. These missed their lab check: 20 in HSE06, mostly in GaN, were too large by 0.17 eV on average (53% of their mean), as an offset and not a factor, though changes within a host were good to 28%."], "members": [{"member": "(+1/0)", "note": "0 is never the stable charge. HSE06's, DD-r²SCAN's, HISS's and r²SCAN's rest on an extended curve.", "HSE06": 1.64, "DD-r²SCAN": 1.91, "HISS": 1.96, "r²SCAN": 1.56}, {"member": "(0/-1)", "note": "0 is never the stable charge.", "HSE06": 1.38, "DD-r²SCAN": 1.55, "HISS": 1.58, "r²SCAN": 1.33}], "agreement": {"margin": 0.03, "all methods": {"on_each_member's_sign": {"agree": 2, "disagree": 0}, "on_each_pair's_order": {"disagree": 0}}, "DD-r²SCAN against HSE06": {"on_each_member's_sign": {"agree": 2, "disagree": 0}, "on_each_pair's_order": {"disagree": 0}, "mean_difference": 0.22, "mean_absolute_difference_as_percent_of_the_mean_size": 14.6, "mean_absolute_difference_in_changes_between_members_as_percent_of_their_mean_size": 38.5}, "HISS against HSE06": {"on_each_member's_sign": {"agree": 2, "disagree": 0}, "on_each_pair's_order": {"disagree": 0}, "mean_difference": 0.26, "mean_absolute_difference_as_percent_of_the_mean_size": 17.2, "mean_absolute_difference_in_changes_between_members_as_percent_of_their_mean_size": 46.2}, "r²SCAN against HSE06": {"on_each_member's_sign": {"agree": 2, "disagree": 0}, "on_each_pair's_order": {"disagree": 0}, "mean_difference": -0.065, "mean_absolute_difference_as_percent_of_the_mean_size": 4.3, "mean_absolute_difference_in_changes_between_members_as_percent_of_their_mean_size": 11.5}}}, {"quantity": "the classical barrier to capturing an electron, in eV, where the level is in the gap and the curves give one under 2.5", "methods_and_checks": ["DFT, in supercells of 120 to 224 sites, with the screened hybrid HSE06, r²SCAN with 1/ε∞ of exact exchange (DD-r²SCAN), the middle-range hybrid HISS and plain r²SCAN. Each has its own band edges and its own curves, along the line between the two charges' minima. A small v is a vacancy. These missed their lab check: half of 16 in HSE06 were 0.12 to 2.3 eV where the measured activation energy is under 0.09, so a high one doesn't show that the real capture is slow."], "members": [{"member": "(+1/0)", "note": "0 is never the stable charge. HSE06's, DD-r²SCAN's, HISS's and r²SCAN's rest on an extended curve.", "DD-r²SCAN": 0.04}, {"member": "(0/-1)", "note": "0 is never the stable charge. DD-r²SCAN's rests on an extended curve.", "HSE06": 0.01, "DD-r²SCAN": 0.02, "HISS": 0.0, "r²SCAN": 0.02}]}, {"quantity": "the classical barrier to capturing a hole, in eV, where the level is in the gap and the curves give one under 2.5", "methods_and_checks": ["DFT, in supercells of 120 to 224 sites, with the screened hybrid HSE06, r²SCAN with 1/ε∞ of exact exchange (DD-r²SCAN), the middle-range hybrid HISS and plain r²SCAN. Each has its own band edges and its own curves, along the line between the two charges' minima. A small v is a vacancy. These missed their lab check: half of 16 in HSE06 were 0.12 to 2.3 eV where the measured activation energy is under 0.09, so a high one doesn't show that the real capture is slow."], "members": [{"member": "(+1/0)", "note": "0 is never the stable charge. HSE06's is over 2.5."}, {"member": "(0/-1)", "note": "0 is never the stable charge. HSE06's is over 2.5."}]}]}